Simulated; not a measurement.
{"film": "amorphous Al₂O₃", "guest": "Ga", "method": "Plane-wave PAW DFT in our DFT code, at Γ, in fixed periodic cells with one added atom of the guest. Many starts were proposed by a learned potential, and r²SCAN found every structure here, with a cutoff of 330 eV, coarse grids and a held total spin. Energies are single points at those structures, with a free spin and the program's search for lower electronic states, in r²SCAN, r²SCAN+rVV10 and PBEsol at 570 eV, and in HSE06 and DD-PBE0 at 510 eV. (The cutoffs are smooth, and the program's warnings quote their upper ends, 10% higher.) Another method may prefer another site, spin or path than r²SCAN's. DD-PBE0 is PBE0 with 1/ε∞ of exact exchange, here 0.36. A full shell with a wide gap was tested for a magnetic state only in r²SCAN. There is no spin–orbit coupling, and no thermal or zero-point term. A cell's highest filled and lowest empty Kohn–Sham levels are given where they lie at the guest, shifted for its images, which can put them outside the gap.", "cells": "The film is modelled by 6 periodic cells, with no surface, which were chosen from 8 for a low energy and a wide gap. First the learned potential PET-MAD-S 1.6 quenched them from the melt at a median rate of about 60 K/ps, with springs to keep hot anions from pairing. r²SCAN, in an earlier build of our DFT code, then aged each by keeping whichever of over 100 local disturbances lowered it, and r²SCAN+rVV10 relaxed it to zero stress. This record uses 4 of them.", "check_against_measurements": "We found no measured energy of solution or charge level to check these against. Ten ions' bonds in silica, two silicate glasses and As₂Se₃ were a mean of 3.7% from those in X-ray absorption, and mostly too long, which missed our mark of 3%. The measured ions have compensating charges nearby, which these lack, and six are in a glass of another composition.", "known_errors": "Cells scatter by a median 0.14 eV, and in 10 trials another seed's first search moved the stablest energy by a mean of 0.15 eV (each about 6% of a typical one), and at worst by 0.65 eV. In cells four times as large, 9 energies at charge +1 moved by a mean of 0.02 eV (about 1%), 16 at +2 by 0.10 eV (2%), and 10 at higher charges by 0.25 eV (5%), and at worst by 0.53 eV. About a tenth of charged sites have a potential that is centred away from the guest, and can be further off. VASP's r²SCAN, at the same structures, differed from 21 energies of solution by a mean of 0.04 eV (1.5%). A search twice as hard found a site over 0.1 eV lower for 16 of 81 charges, and ended that much higher for 3. Real films have rarer and deeper sites, and other defects, than a few small cells do, and their density may differ.", "film_alone": {"atoms_in_a_cell": {"Al": 44, "O": 66}, "density_g_per_cm3": 3.18, "r²SCAN_permittivity_at_Γ_as_a_median_of_three_cells": {"static": 7.99, "optical": 2.79}, "gap_at_Γ_eV": {"r²SCAN": 4.46, "r²SCAN+rVV10": 4.38, "PBEsol": 3.7, "HSE06": 5.53, "DD-PBE0": 7.41}}, "definitions": "An energy of solution is that of moving one atom from its own crystal (orthorhombic (α) Ga, relaxed in each semilocal method on a dense mesh), or from the vacuum, to the lowest site found in a cell. Any electrons go to or from the middle of that method's gap. A real contact sets another Fermi level, and each eV higher adds the charge × 1 eV, so a negative energy needn't mean that the metal dissolves. A charge is the whole cell's, and needn't be the guest's oxidation state. Its images are corrected by Kumagai and Oba's scheme. Charges from 0 to +3 were tried. A learned potential relaxed over 100 starts in a cell, in its voids and its bonds, and at each charge r²SCAN relaxed the lowest few and some others. In cell 1 r²SCAN also started from low sites found there for Al, Pb and Au. In cell 2 r²SCAN also started from low sites found there for Fe, Mg and V. In cell 3 r²SCAN also started from low sites found there for Mo, Rh and Ge. In cell 4 r²SCAN also started from low sites found there for Zr, Ni, W and Cd. The guest replaces no atom, so a slow reaction with the film could end lower. A charge has values only if r²SCAN leaves no loose electron, hole or spin in the film in at least half of the cells, though the film's own bonds may take up or give a pair of electrons. A level under 0 or over the gap lies in a band. Two of the film's atoms count as bonded up to 0.33 Å over their covalent radii's sum, unless both are Si, Ge, B or P and they share two or more N, O or C neighbours. A bond is listed as broken or made only if their distance also changes by over 0.5 Å, and a metal's contacts with metals, Si or Ge aren't listed.", "stablest_charge_at_mid-gap": {"r²SCAN": "+1", "PBEsol": "+3", "HSE06": "+3", "DD-PBE0": "+3"}, "its_mean_energy_of_solution_eV": {"from_the_free_atom": {"r²SCAN": -2.54, "r²SCAN+rVV10": -2.93, "PBEsol": -2.89, "HSE06": -3.22, "DD-PBE0": -4.02}}, "references'_moments_μB": {"the_free_atom": 1.0}, "mean_charge_levels_over_the_valence_edge_eV": {"r²SCAN": {"+3/+1": 2.19}, "r²SCAN+rVV10": {"+3/+1": 2.17}, "PBEsol": {"+3/+1": 1.87}, "HSE06": {"+3/+1": 3.08}, "DD-PBE0": {"+3/+1": 4.24}}, "methods_agree_on": {"the_stablest_charge": false, "the_sign_from_its_crystal": true, "the_sign_from_the_free_atom": true}, "by_charge": {"+1": {"mean_from_its_crystal_eV": {"PBEsol": 0.21}, "mean_from_the_free_atom_eV": {"r²SCAN": -2.54, "r²SCAN+rVV10": -2.93, "PBEsol": -2.86, "HSE06": -2.59, "DD-PBE0": -2.95}, "r²SCAN_lowest_sites": {"cell 1": {"from_its_crystal_eV": 0.31, "charge_correction_in_that_eV": 0.09, "film's_bonds_changed": {"broken": {"Al–O": 8}, "made": {"Al–O": 7}}, "guest's_Bader_charge_e": 0.74, "cell's_moment_μB": 0, "highest_filled_level": {"over_the_film's_valence_edge_eV": 1.19, "share_on_the_guest": 0.44}}, "cell 2": {"from_its_crystal_eV": 0.31, "charge_correction_in_that_eV": 0.17, "film's_bonds_changed": {"broken": {"Al–O": 11}, "made": {"Al–O": 10}}, "neighbours_Å": "O 1.92, O 1.93, O 2.15, O 2.43, Al 2.60", "guest's_Bader_charge_e": 0.75, "cell's_moment_μB": 0, "highest_filled_level": {"over_the_film's_valence_edge_eV": 0.08, "share_on_the_guest": 0.32}, "atoms_within_3.6_Å_of_the_guest_xyz": "O -0.37 -1.69 0.84; O 0.80 1.08 1.39; O -1.80 0.24 1.14; O 2.22 -0.91 -0.39; Al -0.26 -0.72 -2.49; Al -2.13 -1.66 0.93; O 2.02 2.05 -0.88; Al -3.05 0.88 0.02; Al 1.59 2.66 0.79; Al 0.79 -2.91 1.35; Al 0.14 1.34 3.02; Al 3.10 0.60 -1.06; Al 1.88 -2.42 -1.30; O 0.92 -2.04 -2.70; O -3.40 -0.92 -0.31; Al 3.08 -0.96 1.48"}, "cell 3": {"charge_correction_in_that_eV": 0.23, "film's_bonds_changed": {"broken": {"Al–O": 3}, "made": {"Al–O": 4}}, "neighbours_Å": "O 1.90, O 2.07, O 2.43, Al 2.55", "guest's_Bader_charge_e": 0.71, "cell's_moment_μB": 0, "highest_filled_level": {"over_the_film's_valence_edge_eV": 0.72, "share_on_the_guest": 0.42}, "atoms_within_3.6_Å_of_the_guest_xyz": "O 0.40 -1.85 0.15; O -1.76 -0.68 0.85; O -1.35 -0.44 -1.97; O 1.82 -0.07 1.74; Al -1.11 2.28 0.31; Al -1.06 -2.43 1.10; O -0.71 1.86 2.09; O 1.29 -1.49 -2.25; Al -2.62 -1.22 -0.92; O 2.72 0.85 -1.19; Al 3.09 0.32 0.52; Al 0.75 1.11 2.87; O -1.80 2.25 -1.37; Al 0.82 -2.98 -1.15; Al -0.28 -1.45 -3.03; Al -1.73 1.14 -2.71; O 0.29 3.40 -0.01; Al 1.43 -1.59 2.67; O 0.12 -0.50 3.47; O -2.15 -2.80 -0.42"}, "cell 4": {"from_its_crystal_eV": -0.08, "charge_correction_in_that_eV": 0.02, "film's_bonds_changed": {"broken": {"Al–O": 15}, "made": {"Al–O": 18}}, "neighbours_Å": "O 2.10, O 2.26, O 2.41", "guest's_Bader_charge_e": 0.8, "cell's_moment_μB": 0, "highest_filled_level": {"over_the_film's_valence_edge_eV": 1.22, "share_on_the_guest": 0.54}}}}, "+2": {"mean_from_its_crystal_eV": {"r²SCAN": 0.74, "r²SCAN+rVV10": 0.52, "PBEsol": 0.58}, "mean_from_the_free_atom_eV": {"r²SCAN": -2.1, "r²SCAN+rVV10": -2.51, "PBEsol": -2.49, "HSE06": -2.45, "DD-PBE0": -3.01}, "r²SCAN_lowest_sites": {"cell 1": {"from_its_crystal_eV": 0.98, "charge_correction_in_that_eV": 0.57, "film's_bonds_changed": {"broken": {"Al–O": 8}, "made": {"Al–O": 6}}, "neighbours_Å": "O 1.87, O 1.98, O 2.05", "guest's_Bader_charge_e": 1.31, "cell's_moment_μB": 1.0, "guest's_Hirshfeld_moment_μB": 0.55, "highest_filled_level": {"over_the_film's_valence_edge_eV": 0.46, "share_on_the_guest": 0.48}, "lowest_empty_level": {"over_the_film's_valence_edge_eV": 2.08, "share_on_the_guest": 0.5}}, "cell 2": {"charge_correction_in_that_eV": 0.84, "film's_bonds_changed": {"broken": {"Al–O": 7}, "made": {"Al–O": 5}}, "guest's_Bader_charge_e": 1.39, "cell's_moment_μB": 1.0, "guest's_Hirshfeld_moment_μB": 0.38, "highest_filled_level": {"over_the_film's_valence_edge_eV": 1.57, "share_on_the_guest": 0.37}, "lowest_empty_level": {"over_the_film's_valence_edge_eV": 2.82, "share_on_the_guest": 0.28}}, "cell 3": {"charge_correction_in_that_eV": 0.43, "film's_bonds_changed": {"broken": {"Al–O": 15}, "made": {"Al–O": 16}}, "guest's_Bader_charge_e": 1.44, "cell's_moment_μB": 1.0, "guest's_Hirshfeld_moment_μB": 0.39, "highest_filled_level": {"over_the_film's_valence_edge_eV": 1.99, "share_on_the_guest": 0.38}}, "cell 4": {"from_its_crystal_eV": 0.36, "charge_correction_in_that_eV": 0.54, "film's_bonds_changed": {"broken": {"Al–O": 15}, "made": {"Al–O": 18}}, "neighbours_Å": "O 1.93, O 1.97, O 2.00", "guest's_Bader_charge_e": 1.38, "cell's_moment_μB": 1.0, "guest's_Hirshfeld_moment_μB": 0.57, "highest_filled_level": {"over_the_film's_valence_edge_eV": 0.69, "share_on_the_guest": 0.54}, "lowest_empty_level": {"over_the_film's_valence_edge_eV": 2.32, "share_on_the_guest": 0.48}, "atoms_within_3.6_Å_of_the_guest_xyz": "O -1.37 1.12 -0.76; O -0.67 -1.17 -1.44; O 1.98 -0.23 -0.10; O 1.16 0.43 -2.54; Al -2.30 -0.12 -1.71; Al 2.52 -0.66 -1.76; O -0.22 2.37 2.21; Al -0.13 -0.59 -3.23; Al 3.21 0.38 1.02; Al -0.04 -2.92 -1.71; O -3.19 -0.03 1.16; O 1.61 -2.22 -2.19; Al -2.03 2.76 -0.98; O 2.58 1.95 1.57"}}}}, "charges_with_no_value": {"0": "In r²SCAN an electron lies in the film, away from the guest, in most or all of the cells."}, "doubts": ["Some of these results are doubtful; see the notes after them."], "notes_on_the_results": {"doubts": ["At charge +1, the cells' sites rank quite differently in PBEsol and DD-PBE0 than in r²SCAN, so the mean there is probably too high, and its levels unsure.", "At charge +2, the cells' sites rank quite differently in PBEsol and DD-PBE0 than in r²SCAN, so the mean there is probably too high, and its levels unsure.", "At charge +3, the cells' sites rank quite differently in PBEsol and DD-PBE0 than in r²SCAN, so the mean there is probably too high, and its levels unsure."]}, "run_times": ["the guest's starting places, by geometry alone, 4 runs: 6 s each on 4 vCPUs (AMD EPYC).", "relaxations with a learned potential, and not DFT, 32 runs (111 atoms): 7 to 26 s each on one shared H100.", "relaxations at each charge, in r²SCAN at the searches' cutoff, in our DFT code, 4 runs (111 atoms): 841 to 1,076 s each on 8 vCPUs (AMD EPYC).", "relaxations at each charge, in r²SCAN at the searches' cutoff, in our DFT code, 18 runs (111 atoms): 108 to 607 s each on 4 vCPUs (AMD EPYC, AMD EPYC 9755).", "relaxations of the film with the guest taken out, in r²SCAN at the searches' cutoff, in our DFT code, 16 runs (110 atoms): 74 to 696 s each on 4 vCPUs (AMD EPYC 9755).", "single points in r²SCAN, with the search for lower states, in our DFT code, 16 runs (110 atoms): 38 to 224 s each on 8 vCPUs (AMD EPYC 9755).", "single points in r²SCAN, then r²SCAN+rVV10, then PBEsol, with the search for lower states, in our DFT code, 20 runs (110 to 111 atoms): 32 to 278 s each on 8 vCPUs (AMD EPYC, AMD EPYC 9755).", "single points in HSE06, then DD-PBE0, with the search for lower states, in our DFT code, 7 runs (110 to 111 atoms): 12 to 19 s each on one H200.", "single points in HSE06, then DD-PBE0, with the search for lower states, in our DFT code, 13 runs (111 atoms): 13 to 41 s each on one H100.", "the free atom in r²SCAN, in our DFT code (1 atoms): 166 s on 8 vCPUs (AMD EPYC).", "the free atom in r²SCAN+rVV10, in our DFT code (1 atoms): 173 s on 8 vCPUs (AMD EPYC).", "the free atom in PBEsol, in our DFT code (1 atoms): 154 s on 8 vCPUs (AMD EPYC).", "the free atom in HSE06, in our DFT code (1 atoms): 164 s on 8 vCPUs (AMD EPYC).", "the free atom in DD-PBE0, in our DFT code (1 atoms): 143 s on 8 vCPUs (AMD EPYC).", "the guest's own crystal, relaxed in r²SCAN, in our DFT code (4 atoms): 36 s on 8 vCPUs (AMD EPYC).", "the guest's own crystal, relaxed in r²SCAN+rVV10, in our DFT code (4 atoms): 31 s on 8 vCPUs (AMD EPYC).", "the guest's own crystal, relaxed in PBEsol, in our DFT code (4 atoms): 22 s on 8 vCPUs (AMD EPYC)."]}